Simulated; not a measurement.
{"formula": "KPu2Br8", "space_group": "P-1", "property": "plasma frequency and Fermi velocity", "method": {"name": "r²SCAN+U (U = 1 eV on Pu)", "program": "The DFT code and BoltzTraP2 26.3.1", "known_error": "In our tests on 28 metals, its plasma frequencies missed the measured ones by 13% in the median and were mostly too high, most of all in the magnets Fe and FeSn, at 1.7 and 2.6 times the measured."}, "notes": ["BoltzTraP2 interpolated the bands from 772 irreducible k-points. The sums over the Fermi surface are at 300 K, without spin–orbit coupling. The plasma frequency is Drude's, unscreened. All electrons are taken to have one mean free path λ, which isn't calculated. Correlations that make electrons heavier are left out.", "In reality an actinide's 5f bands are much changed by spin–orbit coupling and by correlation, which are left out, so these figures are only a rough guide wherever those bands reach the Fermi level.", "These figures depend on the U, and this method can leave a real Mott insulator metallic.", "These are the figures of the magnetic order that is given, and can change much with that order.", "The remaining notes are on the crystal's structure and ground state.", "An order of f orbitals can distort a crystal far more here than it really does.", "The ground state's two gaps alone don't show whether spin–orbit coupling has inverted the bands.", "r²SCAN+U can choose the wrong magnetic order, or give one to a crystal that really has none."], "caution": "Some of these results are doubtful; see the notes after them.", "structure": {"cell": {"a": 7.027, "b": 7.257, "c": 8.416, "alpha": 75.87, "beta": 82.89, "gamma": 77.62}, "sites": [["K", "1a", 0, 0, 0], ["Pu", "2i", 0.3101, 0.3207, 0.4374], ["Br", "2i", 0.0711, 0.7162, 0.3854], ["Br", "2i", 0.1605, 0.3005, 0.1596], ["Br", "2i", 0.3568, 0.9457, 0.6816], ["Br", "2i", 0.4172, 0.4263, 0.72]], "relaxed_in": "r²SCAN+U (U = 1 eV on Pu)", "starting_structure": "a calculated one from the Alexandria database"}, "values": {"plasma_frequency_eV": 0.19, "rms_fermi_velocity_1e5_m_per_s": 0.37, "resistivity_times_mean_free_path_1e-16_ohm_m2": 571, "lowest_plasma_frequency_eV": 0.08, "highest_plasma_frequency_eV": 0.28, "resistivity_times_mean_free_path_along_best_axis_1e-16_ohm_m2": 281, "resistivity_times_mean_free_path_along_worst_axis_1e-16_ohm_m2": null, "spin_polarisation_of_current_percent": 100}, "ground_state": {"method": "r²SCAN+U", "program": "dft", "energy_above_hull_meV_per_atom": 32, "magnetic_order": "ferromagnetic", "kind_of_order_is_decided_in_this_method": false}, "notes_on_the_results": {"notes": ["The plasma frequency is 0.28 eV at 4° from [1−10], 0.14 at 14° from [110] and 0.08 at 10° from c, with a root mean square of 0.19.", "The resistivity times λ is 281 × 10⁻¹⁶ Ω m² at 3° from [1−10], 801 at 13° from [110] and 2200 at 9° from c, with a harmonic mean of 571. A product of over 999 isn't given as a value, since it is only rough, and the k-mesh's noise can make it far too low.", "The mean plasma frequency is 0.19 eV for the majority spin and 0.00 eV for the minority spin, which add in squares. In these sums the two spins have 0.37 and 0.00 states per eV and atom. With one relaxation time, the current's spin polarisation is 100%, in favour of the majority spin.", "A plasma frequency under 0.2 eV may be mostly the k-mesh's noise.", "The remaining notes are on the crystal's structure and ground state.", "The crystal's relaxation moved far from the starting structure.", "The crystal's relaxation began in space group C2/m with 11 atoms in the primitive cell, and didn't keep that symmetry.", "The ground state's moments on plutonium are the spins alone, without the orbital moments that spin–orbit coupling brings. The real moments on plutonium, and their order, may be quite different, or they may vanish.", "The magnetic order is undecided, since the lowest states are too close to rank with confidence.", "The ground state's Fermi level lies about 0.1 eV above a gap of about 0.5 eV, with 1 electron between them for every 11 atoms, and about 0.2 eV below a gap of about 0.6 eV, with 1 hole between them for every 11 atoms.", "The crystal comes out as a metal with its U, which suits insulators: a U favours moments, and an order of charges or orbitals that would open a gap can be missed."]}, "run_times": {"this_property": ["r²SCAN+U single point with band energies, 6 runs (11 atoms, 280 k-points, spin-polarised): from 2.5 min (bands at 290 k-points) to 4.7 min (bands at 386 k-points) on 16 vCPUs (Intel Xeon), summing to 22 min.", "BoltzTraP2, band interpolation and Boltzmann transport, 3 runs (11 atoms, 2 bands): from 2 s (99 irreducible k-points) to 3 s (772 irreducible k-points) on 4 vCPUs (AMD EPYC), summing to 7 s.", "Together these used 6.0 vCPU-hours."]}}